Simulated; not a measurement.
{"formula": "Sr3Au4Al2", "space_group": "C2/m", "property": "plasma frequency and Fermi velocity", "method": {"name": "r²SCAN", "program": "The DFT code and BoltzTraP2 26.3.1", "known_error": "In our tests on 28 metals, its plasma frequencies missed the measured ones by 13% in the median and were mostly too high, most of all in the magnets Fe and FeSn, at 1.7 and 2.6 times the measured."}, "notes": ["BoltzTraP2 interpolated the bands from 5730 irreducible k-points. The sums over the Fermi surface are at 300 K, without spin–orbit coupling. The plasma frequency is Drude's, unscreened. All electrons are taken to have one mean free path λ, which isn't calculated. Correlations that make electrons heavier are left out."], "values": {"plasma_frequency_eV": 3.3, "rms_fermi_velocity_1e5_m_per_s": 4.25, "resistivity_times_mean_free_path_1e-16_ohm_m2": 22.2, "lowest_plasma_frequency_eV": 2.55, "highest_plasma_frequency_eV": 4.07, "resistivity_times_mean_free_path_along_best_axis_1e-16_ohm_m2": 15.1, "resistivity_times_mean_free_path_along_worst_axis_1e-16_ohm_m2": 33.0}, "structure": {"cell": {"a": 11.662, "b": 4.6, "c": 9.052, "beta": 112.3}, "sites": [["Sr", "2a", 0, 0, 0], ["Sr", "4i", 0.3754, 0, 0.3049], ["Au", "4i", 0.1104, 0, 0.4142], ["Au", "4i", 0.2794, 0, 0.9183], ["Al", "4i", 0.3255, 0, 0.6584]], "relaxed_in": "r²SCAN", "starting_structure": "a calculated one from the Alexandria database"}, "ground_state": {"method": "r²SCAN", "program": "dft", "energy_above_hull_meV_per_atom": 23, "magnetic_order": "none"}, "notes_on_the_results": {"notes": ["The plasma frequency is 4.07 eV along b, 3.12 at 4° from c and 2.55 at 4° from the normal to the bc plane, with a root mean square of 3.30. On their own k-mesh, these sums have 0.58 states per eV and atom at the Fermi level.", "The resistivity times λ is 15.1 × 10⁻¹⁶ Ω m² along b, 26.1 along c and 33.0 normal to the bc plane, with a harmonic mean of 22.2."]}, "run_times": {"this_property": ["r²SCAN single point with band energies, 14 runs (9 atoms, 240 k-points): from 14 s (bands at 104 k-points) to 36 s (bands at 1,146 k-points) on 16 vCPUs, summing to 6.8 min.", "BoltzTraP2, band interpolation and Boltzmann transport, 4 runs (9 atoms, 6 bands): from 3 s (104 irreducible k-points) to 16 s (2,017 irreducible k-points) on 4 vCPUs (AMD EPYC), summing to 28 s.", "BoltzTraP2, band interpolation and Boltzmann transport (9 atoms, 6 bands, 5,730 irreducible k-points): 81 s on 32 vCPUs (AMD EPYC).", "Together these used 2.6 vCPU-hours."]}}